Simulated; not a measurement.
{"material": "InSe on phosphorene", "family": "stacked monolayers of unlike semiconductors", "design": {"first": "phosphorene", "second": "InSe"}, "what": "The band offsets of one monolayer on another. The barrier for an electron is the second sheet's conduction edge less the first's, and for a hole the first's valence edge less the second's. Where a sheet's two faces are of different elements, the one named last faces the other sheet. A polar sheet's free structure may be given either way up. No sheet's stability was tested. Structures are Cartesian, in Å.", "method": "Each free sheet is relaxed in r²SCAN+rVV10 within its structure type, after a rough relaxation in PBEsol. Its band edges against the vacuum are HSE06's, with r²SCAN's shift by spin–orbit coupling. A slightly strained common cell, relaxed in r²SCAN+rVV10, adds the dipole that joining makes. It stands for a twisted or incommensurate stack, on which the spacing and binding depend. The sheets' mixing of states and screening of each other are left out, as are excitons, and an alloy is one ordered cell. All is in VASP, without spin polarisation.", "check_against_measurements": {"summary": "No barrier for electrons was scored against a measurement in this family. Five between dichalcogenides of Mo, W or Pt were missed by 0.07 eV on average (Baranowski 2017, Li 2021, Catanzaro 2023, Zhao 2024, Zhang 2025). The one that was found for another sheet, from MoS₂ into BN, is converted from two measurements for holes that disagree (Xing 2020, Huberich 2026), and the calculation is 1.3 eV under their mean. The barrier for holes failed its check, mostly through doubtful measurements that it missed by up to 2.8 eV, as from WSe₂ into SnS₂ (Zribi 2019). It was 0.4 to 0.5 eV too small into BN from three dichalcogenides (Ulstrup 2019, Sushko 2020, Magorrian 2022), and 0.4 too large from MoSe₂ into PbI₂ (Xiao 2020). From WS₂ into GaS it is 0.97 eV, against 0.58 for stoichiometric GaS and 0.92 for a sulphur-poor film (Lu 2021). The least change below is a guess from those misses. No binding energy was checked.", "properties": {"barrier for electrons": {"bar": "unchecked", "least_change_taken_as_resolved": "0.6 eV"}}, "failed": {"barrier for holes": "an error in a change of 1.12 eV, against a bar of 0.35 and 1.07 for predicting no change, mostly through three doubtful measurements among nine"}}, "caution": "Some of these results are doubtful; see the notes after them.", "first": {"name": "phosphorene", "formula": "P", "structure_type": "puckered, like black phosphorus", "edges_against_the_facing_vacuum_eV": {"r2SCAN": {"valence": -5.189, "conduction": -4.121}, "HSE06": {"valence": -5.442, "conduction": -3.887}, "HSE06_with_spin_orbit_shift": {"valence": -5.441, "conduction": -3.887}}, "edges_in_this_cell's_zone": ["0.09 Å⁻¹ from Γ", "Γ"], "gap_eV": 1.554, "least_direct_gap_eV": 1.555, "vacuum_rise_from_far_to_facing_side_eV": 0.0, "before_relaxing": {"symbols": ["P", "P", "P", "P"], "cell": [[3.2956, 0.0, 0.0], [0.0, 4.5368, 0.0], [0.0, 0.0, 16.0972]], "positions": [[0.0, 0.362944, 9.0972], [1.6478, 1.905456, 9.0972], [1.6478, 2.631344, 7.0], [0.0, -0.362944, 7.0]]}, "relaxed": {"symbols": ["P", "P", "P", "P"], "cell": [[3.280529, 0.0, 0.0], [0.0, 4.582374, 0.0], [0.0, 0.0, 16.082284]], "positions": [[0.0, 0.414175, 9.082284], [1.640265, 1.877012, 9.082284], [1.640265, 2.705361, 7.0], [0.0, 4.168199, 7.0]]}}, "second": {"name": "InSe", "formula": "InSe", "structure_type": "like GaSe, with pairs of bonded cations", "edges_against_the_facing_vacuum_eV": {"r2SCAN": {"valence": -6.247, "conduction": -4.191}, "HSE06": {"valence": -6.51, "conduction": -4.098}, "HSE06_with_spin_orbit_shift": {"valence": -6.481, "conduction": -4.092}}, "edges_in_this_cell's_zone": ["0.26 Å⁻¹ from Γ", "Γ"], "gap_eV": 2.388, "least_direct_gap_eV": 2.426, "vacuum_rise_from_far_to_facing_side_eV": 0.0, "before_relaxing": {"symbols": ["Se", "In", "In", "Se"], "cell": [[4.0348, 0.0, 0.0], [-2.0174, 3.494239, 0.0], [0.0, 0.0, 19.238218]], "positions": [[0.0, 2.329493, 7.0], [0.0, 0.0, 8.199109], [0.0, 0.0, 11.039109], [0.0, 2.329493, 12.238218]]}, "relaxed": {"symbols": ["Se", "In", "In", "Se"], "cell": [[4.011502, 0.0, 0.0], [-2.005751, 3.474063, 0.0], [0.0, 0.0, 19.338105]], "positions": [[-0.0, 2.316042, 7.0], [-0.0, 0.0, 8.276036], [-0.0, 0.0, 11.062069], [-0.0, 2.316042, 12.338105]]}}, "alignment": "type II, with electrons in InSe and holes in phosphorene, 1.31 eV apart", "barriers_from_first_into_second_eV": {"electron": -0.244, "hole": 1.078}, "stack": {"principal_strains": [[0.0096, -0.0102], [0.0105, -0.0094]], "spacing_A": 3.474, "rigid_binding_meV_per_A2": 15.12, "rise_of_second_sheet_by_the_dipole_eV": -0.039, "before_relaxing": {"symbols": ["P", "P", "P", "P", "P", "P", "P", "P", "P", "P", "P", "P", "P", "P", "P", "P", "P", "P", "P", "P", "P", "P", "P", "P", "P", "P", "P", "P", "P", "P", "P", "P", "P", "P", "P", "P", "P", "P", "P", "P", "P", "P", "P", "P", "P", "P", "P", "P", "P", "P", "P", "P", "Se", "In", "In", "Se", "Se", "In", "In", "Se", "Se", "In", "In", "Se", "Se", "In", "In", "Se", "Se", "In", "In", "Se", "Se", "In", "In", "Se", "Se", "In", "In", "Se", "Se", "In", "In", "Se", "Se", "In", "In", "Se", "Se", "In", "In", "Se", "Se", "In", "In", "Se", "Se", "In", "In", "Se", "Se", "In", "In", "Se", "Se", "In", "In", "Se"], "cell": [[8.012934, 0.0, 0.0], [-2.478384, 24.373572, 0.0], [0.0, 0.0, 24.768389]], "positions": [[5.112678, 1.535969, 9.082284], [2.922478, 1.276367, 9.082284], [2.434293, 0.598525, 7.0], [0.421872, 22.837603, 7.0], [5.157123, 7.160639, 9.082284], [2.966923, 6.901037, 9.082284], [2.478738, 6.223195, 7.0], [2.944701, 4.088702, 7.0], [2.456515, 3.410859, 9.082284], [0.266315, 3.151257, 9.082284], [-0.22187, 2.473415, 7.0], [0.244093, 0.338922, 7.0], [5.290458, 24.03465, 9.082284], [3.100257, 23.775049, 9.082284], [2.612073, 23.097207, 7.0], [3.078035, 20.962713, 7.0], [5.201568, 12.78531, 9.082284], [3.011368, 12.525708, 9.082284], [2.523183, 11.847866, 7.0], [2.989146, 9.713372, 7.0], [2.50096, 9.035529, 9.082284], [0.31076, 8.775928, 9.082284], [-0.177425, 8.098085, 7.0], [0.288538, 5.963592, 7.0], [-0.199648, 5.285749, 9.082284], [5.623086, 5.026147, 9.082284], [5.134901, 4.348305, 7.0], [5.600864, 2.213812, 7.0], [5.246013, 18.40998, 9.082284], [3.055813, 18.150378, 9.082284], [2.567628, 17.472536, 7.0], [3.033591, 15.338043, 7.0], [2.545405, 14.6602, 9.082284], [0.355205, 14.400598, 9.082284], [-0.13298, 13.722756, 7.0], [0.332983, 11.588262, 7.0], [-0.155203, 10.910419, 9.082284], [5.667531, 10.650818, 9.082284], [5.179346, 9.972975, 7.0], [5.645309, 7.838482, 7.0], [2.58985, 20.28487, 9.082284], [0.399649, 20.025268, 9.082284], [-0.088535, 19.347426, 7.0], [0.377427, 17.212933, 7.0], [-0.110758, 16.53509, 9.082284], [5.711976, 16.275488, 9.082284], [5.223791, 15.597646, 7.0], [5.689754, 13.463153, 7.0], [-0.066313, 22.15976, 9.082284], [5.756421, 21.900159, 9.082284], [5.268236, 21.222316, 7.0], [5.734198, 19.087823, 7.0], [3.954448, 18.740341, 17.768389], [3.909196, 21.061633, 16.492353], [3.909196, 21.061633, 13.70632], [3.954448, 18.740341, 12.430284], [6.02556, 15.258402, 17.768389], [5.980308, 17.579694, 16.492353], [5.980308, 17.579694, 13.70632], [6.02556, 15.258402, 12.430284], [-0.052019, 18.740341, 17.768389], [-0.097271, 21.061633, 16.492353], [-0.097271, 21.061633, 13.70632], [-0.052019, 18.740341, 12.430284], [2.019093, 15.258402, 17.768389], [1.973841, 17.579694, 16.492353], [1.973841, 17.579694, 13.70632], [2.019093, 15.258402, 12.430284], [4.090205, 11.776463, 17.768389], [4.044953, 14.097755, 16.492353], [4.044953, 14.097755, 13.70632], [4.090205, 11.776463, 12.430284], [6.161317, 8.294524, 17.768389], [6.116065, 10.615817, 16.492353], [6.116065, 10.615817, 13.70632], [6.161317, 8.294524, 12.430284], [0.083738, 11.776463, 17.768389], [0.038486, 14.097755, 16.492353], [0.038486, 14.097755, 13.70632], [0.083738, 11.776463, 12.430284], [2.15485, 8.294524, 17.768389], [2.109598, 10.615817, 16.492353], [2.109598, 10.615817, 13.70632], [2.15485, 8.294524, 12.430284], [4.225962, 4.812585, 17.768389], [4.18071, 7.133878, 16.492353], [4.18071, 7.133878, 13.70632], [4.225962, 4.812585, 12.430284], [6.297074, 1.330646, 17.768389], [6.251822, 3.651939, 16.492353], [6.251822, 3.651939, 13.70632], [6.297074, 1.330646, 12.430284], [0.219495, 4.812585, 17.768389], [0.174243, 7.133878, 16.492353], [0.174243, 7.133878, 13.70632], [0.219495, 4.812585, 12.430284], [2.290607, 1.330646, 17.768389], [2.245355, 3.651939, 16.492353], [2.245355, 3.651939, 13.70632], [2.290607, 1.330646, 12.430284], [1.883336, 22.222279, 17.768389], [4.316467, 0.17, 16.492353], [4.316467, 0.17, 13.70632], [1.883336, 22.222279, 12.430284], [5.889803, 22.222279, 17.768389], [0.31, 0.17, 16.492353], [0.31, 0.17, 13.70632], [5.889803, 22.222279, 12.430284]]}, "relaxed": {"symbols": ["P", "P", "P", "P", "P", "P", "P", "P", "P", "P", "P", "P", "P", "P", "P", "P", "P", "P", "P", "P", "P", "P", "P", "P", "P", "P", "P", "P", "P", "P", "P", "P", "P", "P", "P", "P", "P", "P", "P", "P", "P", "P", "P", "P", "P", "P", "P", "P", "P", "P", "P", "P", "Se", "In", "In", "Se", "Se", "In", "In", "Se", "Se", "In", "In", "Se", "Se", "In", "In", "Se", "Se", "In", "In", "Se", "Se", "In", "In", "Se", "Se", "In", "In", "Se", "Se", "In", "In", "Se", "Se", "In", "In", "Se", "Se", "In", "In", "Se", "Se", "In", "In", "Se", "Se", "In", "In", "Se", "Se", "In", "In", "Se", "Se", "In", "In", "Se"], "cell": [[8.012934, 0.0, 0.0], [-2.478384, 24.373572, 0.0], [0.0, 0.0, 24.909787]], "positions": [[5.102316, 1.540212, 9.089221], [2.926564, 1.266921, 9.080775], [2.427421, 0.60252, 7.001446], [0.427193, 22.838791, 7.014599], [5.148173, 7.15892, 9.093029], [2.971036, 6.899209, 9.097854], [2.471483, 6.225975, 7.012081], [2.950895, 4.089091, 7.016173], [2.449744, 3.409199, 9.101199], [0.268636, 3.148262, 9.102495], [-0.227364, 2.474219, 7.016421], [0.250168, 0.337959, 7.014872], [5.285967, 24.035192, 9.100578], [3.105859, 23.774143, 9.098427], [2.603955, 23.096621, 7.015723], [3.084788, 20.960841, 7.016428], [5.196174, 12.79111, 9.100032], [3.013535, 12.523404, 9.094062], [2.517316, 11.847369, 7.009745], [2.993295, 9.710113, 7.007816], [2.500092, 9.044127, 9.093132], [0.317877, 8.774035, 9.098999], [-0.183061, 8.096568, 7.013572], [0.294942, 5.958997, 7.001663], [-0.203626, 5.292715, 9.082822], [5.633547, 5.021528, 9.091516], [5.128183, 4.347057, 7.011926], [5.607844, 2.211415, 7.007496], [5.243643, 18.414421, 9.095095], [3.058573, 18.144155, 9.095893], [2.56239, 17.474679, 7.009816], [3.040748, 15.337443, 7.002699], [2.547938, 14.663265, 9.084735], [0.36568, 14.39708, 9.103189], [-0.139115, 13.722605, 7.017358], [0.340246, 11.58603, 7.004263], [-0.158278, 10.911307, 9.084036], [5.675598, 10.649268, 9.100456], [5.171384, 9.974801, 7.014202], [5.652476, 7.839833, 7.013181], [2.583844, 20.286538, 9.101953], [0.404599, 20.028232, 9.091711], [-0.09667, 19.346699, 7.009114], [0.384356, 17.212197, 7.016556], [-0.117132, 16.535443, 9.102567], [5.714576, 16.27566, 9.08934], [5.217265, 15.598829, 7.006981], [5.69638, 13.462124, 7.014559], [-0.077909, 22.16408, 9.098612], [5.75467, 21.890566, 9.08242], [5.262169, 21.225804, 7.0], [5.738997, 19.088142, 7.009936], [3.96314, 18.742511, 17.907742], [3.900242, 21.059508, 16.633551], [3.897001, 21.061318, 13.84441], [3.963334, 18.743409, 12.569885], [6.033721, 15.260379, 17.909193], [5.971641, 17.57647, 16.632692], [5.97491, 17.575874, 13.845483], [6.037544, 15.257112, 12.567059], [-0.04366, 18.741679, 17.907229], [-0.107345, 21.059287, 16.633409], [-0.101333, 21.057747, 13.845332], [-0.044436, 18.740174, 12.563991], [2.028476, 15.260585, 17.909436], [1.966538, 17.576871, 16.632413], [1.961398, 17.5789, 13.845665], [2.022708, 15.262286, 12.570398], [4.097174, 11.779036, 17.908381], [4.039038, 14.097644, 16.633414], [4.037526, 14.096692, 13.843649], [4.100344, 11.775887, 12.568297], [6.170396, 8.295677, 17.908542], [6.106309, 10.612413, 16.633837], [6.109548, 10.611718, 13.847539], [6.172179, 8.298923, 12.563414], [0.091537, 11.777751, 17.90918], [0.033152, 14.097397, 16.633359], [0.028758, 14.097767, 13.849539], [0.091627, 11.783044, 12.571448], [2.163687, 8.295697, 17.908317], [2.099607, 10.612092, 16.633988], [2.100014, 10.614599, 13.845385], [2.161998, 8.294121, 12.570184], [4.234692, 4.815362, 17.908992], [4.173647, 7.132657, 16.631829], [4.175457, 7.131624, 13.843175], [4.231565, 4.815596, 12.563611], [6.305066, 1.333726, 17.909057], [6.242582, 3.650733, 16.63372], [6.242493, 3.64949, 13.844098], [6.30938, 1.330129, 12.565203], [0.227353, 4.814648, 17.909228], [0.166959, 7.131665, 16.631975], [0.162885, 7.134363, 13.844101], [0.230211, 4.811181, 12.5726], [2.299273, 1.333538, 17.909787], [2.236438, 3.651116, 16.63424], [2.240565, 3.6505, 13.849393], [2.296184, 1.336667, 12.572184], [1.891219, 22.224053, 17.908472], [4.308134, 0.16989, 16.63368], [4.309808, 0.165548, 13.843167], [1.89062, 22.222612, 12.561537], [-2.115415, 22.223786, 17.90961], [0.302763, 0.16969, 16.634037], [0.301163, 0.169872, 13.847945], [-2.112261, 22.227993, 12.575047]]}}, "notes_on_the_results": {"warnings": ["One barrier is too near zero for this method to settle the type of alignment."]}, "run_times": ["r²SCAN+rVV10 relaxation of a free sheet in VASP, on 10×7 k-points (4 atoms): 327 s on 16 vCPUs (Intel Xeon).", "r²SCAN and HSE06 bands of a free sheet in VASP, on 14×10 k-points (4 atoms): 232 s on 16 vCPUs (AMD EPYC).", "r²SCAN bands of a free sheet with spin–orbit coupling in VASP, on 42×30 k-points (4 atoms): 852 s on 16 vCPUs (AMD EPYC).", "r²SCAN+rVV10 relaxation of a free sheet in VASP, on 8×8 k-points (4 atoms): 367 s on 16 vCPUs (AMD EPYC).", "r²SCAN and HSE06 bands of a free sheet in VASP, on 12×12 k-points (4 atoms): 353 s on 16 vCPUs (AMD EPYC).", "r²SCAN bands of a free sheet with spin–orbit coupling in VASP, on 24×24 k-points (4 atoms): 667 s on 16 vCPUs (AMD EPYC).", "r²SCAN+rVV10 search for the stack's spacing in VASP, on 3×1 k-points (108 atoms): 566 s on 60 vCPUs (AMD EPYC).", "r²SCAN+rVV10 relaxation of the stack in VASP, on 3×1 k-points (108 atoms): 1,288 s on 60 vCPUs (Intel Xeon).", "r²SCAN+rVV10 energy and dipole of the stack in VASP, on 3×1 k-points (108 atoms): 796 s on 60 vCPUs (Intel Xeon).", "r²SCAN+rVV10 energy and dipole of the stack's lower sheet in VASP, on 3×1 k-points (52 atoms): 348 s on 60 vCPUs (AMD EPYC).", "r²SCAN+rVV10 energy and dipole of the stack's upper sheet in VASP, on 3×1 k-points (56 atoms): 4,368 s on 60 vCPUs (Intel Xeon)."]}